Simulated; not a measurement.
{"formula": "BaSr3Zn", "space_group": "Pm-3m", "property": "optical response and colour of a metal", "method": {"name": "r²SCAN", "program": "dft", "known_error": "In our tests on 21 metals, its reflectance near 633 nm missed the measured one by 4 percentage points in the median, but by 19 to 28 in copper, TiN and AuAl₂, and in an earlier test by 38 in VN."}, "notes": ["The spectrum is that of independent particles, without local fields or spin–orbit coupling. The free electrons' damping isn't calculated, but taken as 0.1 eV. The transitions between bands are smeared by 0.1 eV, and their lifetimes, which would smooth peaks and dips, are left out.", "A reflectance is a flat surface's at normal incidence, and the colour is that of its mirror reflection in daylight. They and ε are means over polarisations. The film is free-standing and has that mean ε, and the sunlight is AM1.5G. The sphere is far smaller than the wavelength, and a value for a range is a mean over photon energy. The dip is the lowest clear local minimum from 390 to 750 nm, and its place is only rough.", "These are the figures of the magnetic order that is given, and can change much with that order. The plasma energy and colour can be far off if the moments are false.", "The lowest plasmon is taken as the first energy at which ε₁ rises through zero with an ε₂ under 2, or under 5 if that zero is sharp. The strongest peak of energy loss can lie far higher.", "The remaining notes are on the crystal's structure and ground state.", "r²SCAN can give a metal moments that are too large, or that the real one lacks, and can choose the wrong order."], "structure": {"cell": {"a": 6.364}, "sites": [["Ba", "1a", 0, 0, 0], ["Sr", "3c", 0, 0.5, 0.5], ["Zn", "1b", 0.5, 0.5, 0.5]], "relaxed_in": "r²SCAN", "starting_structure": "a calculated one from the Alexandria database"}, "values": {"unscreened_plasma_energy_of_free_electrons_eV": 2.05, "lowest_plasmon_eV": 4.08, "interband_onset_eV": null, "width_of_clear_window_above_plasmon_eV": 0.0, "reflectance_percent": {"450 nm": 48, "550 nm": 53, "633 nm": 59, "650 nm": 60}, "permittivity_at_633_nm": {"ε1": -5.6, "ε2": 6.5}, "dip_in_reflectance": {"wavelength_nm": 430, "reflectance_percent": 45}, "interband_ε2": {"0.5 eV": 60, "0.75 eV": 35, "1 eV": 26, "1.25 eV": 16, "1.5 eV": 12, "2 eV": 6.1, "3 eV": 3.5, "5 eV": 1.8}, "plasmonic_quality_−ε1/ε2_at_633_nm": 0.85, "colour_CIELAB": {"L*": 79, "a*": 1, "b*": 4, "C*": 4}, "sunlight_absorbed_by_an_opaque_piece_percent": 40, "daylight_through_a_10_nm_film_percent": 55, "absorption_of_a_small_sphere_in_water_um2_per_um3": {"400 to 700 nm": 56, "700 to 1350 nm": 9.2}, "mean_interband_ε2_from_800_to_2500_nm": 27}, "ground_state": {"method": "r²SCAN", "program": "dft", "energy_above_hull_meV_per_atom": 45, "magnetic_order": "ferrimagnetic"}, "notes_on_the_results": {"notes": ["The mean ε₁ first rises through zero at 0.25 eV, but with an ε₂ of 89 that is too damped to count as a plasmon. The lowest zero that is sharp, or has little loss, is the plasmon at 4.08 eV.", "Up to 8 eV, the mean ε₂ of the transitions between bands has a local peak of 2.4 at 5.5 eV. It is already over 1 at 0.3 eV, the lowest energy that is looked at, so no onset is given. It is over 1 at the plasmon, so no clear window, in which it would stay under 1, opens there.", "Between 0.5 and 5 eV, a small sphere of it in water absorbs with its most prominent peak at 3.40 eV, where its cross-section for each volume is 122 μm² per μm³ and ε is −2.2 + 2.1i. The sphere's plasmon needs ε₁ near −3.5 and a small ε₂."]}, "run_times": {"this_property": ["r²SCAN single point with independent-particle optics (5 atoms, 8×8×8 k-mesh, 116 bands, k·p interpolation between the k-points, spin-polarised): 94 s on 4 vCPUs (AMD EPYC)."]}}